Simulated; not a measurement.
{"formula": "BaTiO3", "space_group": "P-3m1", "property": "orbital make-up of the electronic states", "method": {"name": "r²SCAN, with Löwdin's projections of the states", "program": "our DFT code", "known_error": "In our tests on 61 crystals, our DFT code and VASP agreed within 0.05 eV on a centre and 1 point on a share nine times in ten, but another choice of orbitals often changes a share by 10 to 60% of itself, and typically moves a centre by 0.1 eV, or by 0.3 for an early metal's d and 0.7 for a metal's p."}, "notes": ["Our DFT code projects the states on free atoms' orbitals, made orthogonal by Löwdin's method, and our own script averages over energy, so counts and shares are approximate.", "A shell's centre is the mean energy of the middle 80% of its filled states, over all its element's atoms, and its marks are the means around their 10% and 90% points. Its count includes its share of the bonds, so a formally empty shell has one too.", "What a shell has below the lowest energy that is counted, as in the 2s bands of N, O and F, is left out, so its count can be short.", "Energies are from the valence-band top, and states are counted down to −12 eV, or −17 for Ba 5p. A shell may have gaps between its marks, so its centre is a mean and needn't be a level. Weight in a distant band can pull a mark far out, and the centre too.", "The shares of the highest filled and the lowest empty state are means over any states that are degenerate with them. Those within 0.3 eV can differ, since a flatter band nearby can outweigh that state.", "The rest of the states lies in shells that aren't named, such as most elements' outer s, or in no orbital, as between the atoms. Most metals' empty p shells aren't projected on, so their neighbours' counts and shares take in part of that weight.", "The empty d shell of Ba is projected on for the shares, and not for the counts.", "The d shell of Ba is wide enough to take in part of the neighbours' states, so its weight in the filled states can be too high.", "These states are calculated without spin–orbit coupling, which would split Ba 5p.", "The remaining notes are on the crystal's structure and ground state.", "The crystal lies 35 meV per atom above another structure of this formula, a measured one (COD 9016624) in space group R3m.", "The gap in r²SCAN is typically 20 to 30% too narrow, by our tests."], "values": {"filled_shells": {"Ba 5p": {"electrons_per_atom": 5.9, "centre_eV": -10.4, "lower_mark_eV": -10.7, "upper_mark_eV": -9.0}, "Ti 3d": {"electrons_per_atom": 2.0, "centre_eV": -3.09, "lower_mark_eV": -4.1, "upper_mark_eV": -1.7}, "O 2p": {"electrons_per_atom": 5.1, "centre_eV": -2.08, "lower_mark_eV": -3.8, "upper_mark_eV": -0.5}}, "shares_within_0.3_eV_of_the_valence_band_top_percent": {"O 2p": 95, "Ba 5d": 2, "Ti 3d": 1, "the rest": 2}, "shares_within_0.3_eV_of_the_conduction_band_bottom_percent": {"Ti 3d": 92, "O 2p": 5, "Ba 5d": 3, "the rest": 1}, "shares_of_the_highest_filled_state_percent": {"O 2p": 99, "the rest": 1}, "shares_of_the_lowest_empty_state_percent": {"Ti 3d": 89, "Ba 5d": 6, "O 2p": 4, "the rest": 1}}, "structure": {"cell": {"a": 5.717, "c": 11.769}, "sites": [["Ba", "1a", 0, 0, 0], ["Ba", "2d", "1/3", "2/3", 0.2137], ["Ba", "2d", "1/3", "2/3", 0.5915], ["Ti", "1b", 0, 0, 0.5], ["Ti", "2c", 0, 0, 0.2771], ["Ti", "2d", "1/3", "2/3", 0.9069], ["O", "3e", 0.5, 0, 0], ["O", "6i", 0.1508, 0.8492, 0.3933], ["O", "6i", 0.168, 0.832, 0.807]], "relaxed_in": "r²SCAN", "starting_structure": "a calculated one from the Alexandria database"}, "ground_state": {"method": "r²SCAN", "program": "our DFT code", "energy_above_hull_meV_per_atom": 35, "magnetic_order": "none"}, "notes_on_the_results": {"notes": ["The highest energy at which Ba 5p holds most of the states is −10.01 eV, and the next band begins 5.55 eV above that."]}, "run_times": {"this_property": ["Our DFT code, r²SCAN single point with density of states, 2 runs (25 atoms, 75 k-points, 605-point k-mesh for the density of states): 24 to 41 s each on 16 vCPUs.", "Of these, the runs added for the analysis of the shells (methods run: r²SCAN) used 11 vCPU-minutes.", "Of these, the runs added for the analysis of the band edges (methods run: r²SCAN) used 6.4 vCPU-minutes.", "A calculation may also rest on runs that weren't added for it."]}}